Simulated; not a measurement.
{"formula": "MnPd8Al2", "space_group": "C2/m", "property": "electric field gradients and quadrupole couplings", "method": {"name": "r²SCAN", "program": "our DFT code", "known_error": "In our tests on 74 crystals, none a known magnet or with a U, 83 quadrupole couplings lay typically 10% from the measured ones, but small ones can be far off, and in four salts with nearly degenerate d orbitals Fe's Mössbauer splittings were mostly 1.6 to 3 times too large."}, "notes": ["The gradients are for atoms at rest. Vzz is the tensor's principal value of largest size. A coupling is the size of eQVzz/h, for the isotope's tabulated quadrupole moment Q (Stone, IAEA, INDC(NDS)-0833, 2021). A site's number counts its element's sites in the structure's order.", "The gradients are those of the magnetic state, whose order, uneven filling of the orbitals or slight distortion can give a site a gradient or an asymmetry that the structure's symmetry forbids. Where it makes a site's atoms differ, the largest is given. An NQR line leaves out the hyperfine field of that order, which would split it.", "The remaining notes are on the crystal's structure and ground state.", "r²SCAN can give a metal moments that are too large, or that the real one lacks, and can choose the wrong order."], "caution": "Some of these results are doubtful; see the notes after them.", "structure": {"cell": {"a": 13.531, "b": 4.057, "c": 6.243, "beta": 109.61}, "sites": [["Mn", "2a", 0, 0, 0], ["Pd", "4i", 0.1051, 0, 0.4675], ["Pd", "4i", 0.1777, 0, 0.9301], ["Pd", "4i", 0.3473, 0, 0.7842], ["Pd", "4i", 0.4585, 0, 0.27], ["Al", "4i", 0.2812, 0, 0.3438]], "relaxed_in": "r²SCAN", "starting_structure": "a calculated one from the Alexandria database"}, "values": {"sites": {"Mn": {"Vzz_1e21_V_per_m2": -1.89, "asymmetry": 0.34, "isotope": "55Mn", "quadrupole_coupling_size_MHz": 15.1, "highest_NQR_line_MHz": 4.43}, "Pd1": {"Vzz_1e21_V_per_m2": 3.58, "asymmetry": 0.08, "isotope": "105Pd", "quadrupole_coupling_size_MHz": 57.1, "highest_NQR_line_MHz": 17.1}, "Pd2": {"Vzz_1e21_V_per_m2": 2.73, "asymmetry": 0.68, "isotope": "105Pd", "quadrupole_coupling_size_MHz": 43.6, "highest_NQR_line_MHz": 12.2}, "Pd3": {"Vzz_1e21_V_per_m2": -5.02, "asymmetry": 0.98, "isotope": "105Pd", "quadrupole_coupling_size_MHz": 80.2, "highest_NQR_line_MHz": 21.3}, "Pd4": {"Vzz_1e21_V_per_m2": 3.38, "asymmetry": 0.16, "isotope": "105Pd", "quadrupole_coupling_size_MHz": 53.9, "highest_NQR_line_MHz": 16.1}, "Al": {"Vzz_1e21_V_per_m2": -1.04, "asymmetry": 0.5, "Vzz_axis": "at 22° to its shortest bond (to Pd)", "isotope": "27Al", "quadrupole_coupling_size_MHz": 3.68, "highest_NQR_line_MHz": 1.06}}}, "ground_state": {"method": "r²SCAN", "program": "our DFT code", "energy_above_hull_meV_per_atom": 24, "magnetic_order": "antiferromagnetic"}, "notes_on_the_results": {"notes": ["By Löwdin's projections, Al's p orbital along the axis of Vzz holds 0.76 electrons, and the two across it 0.70 each on average. These counts move charge from anions to cations, so they compare only between sites with like neighbours, and to about 0.03 electron. In our tests an imbalance of under 0.2 electron followed the gradient poorly.", "The gradient at Pd1, Pd2, Pd3 and Pd4 is what is left of large parts that cancel. In our repeats of gradients over 0.3 × 10²¹ V/m² that passed our other checks, our DFT code's and VASP's sizes differed by over a quarter at 3 of 36 sites of Pd and 12 of 55 of Pt.", "At Mn, Pd1, Pd2, Pd3 and Pd4, a coarser mesh of k-points may change the gradient by up to a quarter, or by 0.04 × 10²¹ V/m² where it is small.", "Where the asymmetry is near 1, Vzz's sign and axis say little."]}, "run_times": {"this_property": ["Our DFT code, r²SCAN single point with electric field gradients, 2 runs (22 atoms, spin-polarised): 54 s (288 k-points) and 97 s (625 k-points) on 16 vCPUs (AMD EPYC).", "Our DFT code, r²SCAN single point (22 atoms, 288 k-points, spin-polarised): 1.9 min on 16 vCPUs (AMD EPYC).", "Together these used 70 vCPU-minutes."]}}